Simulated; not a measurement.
{"formula": "Fr2SiCl6", "space_group": "Fm-3m", "property": "refractive index and optical absorption", "method": {"name": "r²SCAN+rVV10 by independent particles, moved to HSE06's gap, without excitons, local fields, phonons or spin–orbit coupling", "program": "dft", "known_error": "In our tests on 54 crystals with direct gaps over 1.2 eV, it missed the refractive index measured below the gap by 3% on average, while Abbe numbers were about a quarter too high, and absorption near the edge was often only half the measured."}, "notes": ["The onsets rest on HSE06's gap, which is too narrow in such halides, and leave out excitons, which lower a real edge and so take back part of that error. In our tests on five, that gap lay from 1.5 eV under the measured edge of absorption to 0.3 above it.", "The remaining notes are on the crystal's structure and ground state.", "Nearly all the compounds of Fr from which the hull is built are copies of like elements' compounds, so a missing competing phase is likelier than usual.", "The gap of a halide in r²SCAN+rVV10 is typically 25 to 35% too narrow, by our tests."], "structure": {"cell": {"a": 10.273}, "sites": [["Fr", "8c", 0.25, 0.25, 0.25], ["Si", "4a", 0, 0, 0], ["Cl", "24e", 0.2173, 0, 0]], "relaxed_in": "r²SCAN+rVV10", "starting_structure": "a guess, made by putting other elements into another crystal's structure, with its cell estimated from like compounds, by learned potentials and a fit to DFT's volumes"}, "values": {"refractive_index_at_long_wavelengths": 1.73, "electronic_permittivity": 2.99, "refractive_index_at_589_nm": 1.75, "abbe_number": 50, "onset_of_direct_absorption_at_1_per_μm_eV": 5.13, "onset_above_band_gap_eV": 0.44, "onset_of_direct_absorption_at_10_per_μm_eV": 7.94, "direct_absorption_at_589_nm_per_μm": 0, "efficiency_of_an_ideal_solar_cell_0.5_μm_thick_by_direct_absorption_percent": 0.0}, "ground_state": {"method": "r²SCAN+rVV10", "program": "dft", "energy_above_hull_meV_per_atom": 0, "magnetic_order": "none"}, "notes_on_the_results": {"notes": ["Every transition is moved up by 0.91 eV, which makes the least direct gap 4.69 eV, as in HSE06. That is also its band gap.", "The transition across r²SCAN+rVV10's least direct gap, at Γ, is forbidden or nearly so: its Kane energy 2|p|²/m is under 0.01 eV. The first transition at that point whose mean Kane energy is 1 eV or more lies 0.42 eV higher.", "Direct absorption that is under 1 per μm, but can still matter in a thick piece, begins at the least direct gap of 4.69 eV.", "Up to 12 eV, the mean ε₂, smoothed by 0.1 eV, has peaks of 0.39 at 6.0 eV, 7.1 at 9.4 eV and 5.7 at 10.9 eV."]}, "run_times": {"this_property": ["HSE06 single point with band energies (9 atoms, 3×3×3 k-mesh, bands at 3 k-points): 7 s on 16 vCPUs (AMD EPYC).", "r²SCAN+rVV10 single point with independent-particle optics, 2 runs (9 atoms, 4×4×4 k-mesh): 19 s (1 k-point for the optics, 24 empty bands) and 72 s (48 empty bands, k·p interpolation between the k-points) on 4 vCPUs (Intel Xeon).", "Together these used 7.9 vCPU-minutes."]}}